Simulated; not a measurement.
{"formula": "Hf2ZrFe4As4", "space_group": "Pm", "property": "altermagnetism and spin splitting", "method": {"name": "r²SCAN", "program": "dft", "known_error": "Its classing of a given order agreed with a second analysis for all 137 antiferromagnets in our tests, so it is as sure as the calculated order and structure."}, "notes": ["These values belong to the calculated collinear order, which may well not be the real one, and another order would have others.", "In the calculated order, spins are parallel out to 3.70 Å, and opposed in all of the Fe1–Fe2 pairs at 4.31 Å and in none of the Fe3–Fe4 pairs at 4.44 Å. An element's sites are numbered as they come in the structure. The real crystal's pattern can be another.", "The values leave out spin–orbit coupling.", "The remaining notes are on the crystal's structure and ground state.", "r²SCAN puts the magnetic metals Cr, Fe and Co too low in energy beside many of their compounds, so one that has been made can seem unstable, most of all where that element is among its competing phases.", "r²SCAN can give a metal moments that are too large, or that the real one lacks, and can choose the wrong order."], "structure": {"cell": {"a": 6.502, "b": 3.697, "c": 7.606, "beta": 89.72}, "sites": [["Hf", "1a", 0, 0, 0], ["Hf", "1a", 0.4908, 0, 0.8432], ["Zr", "1b", 0.5868, 0.5, 0.4964], ["Fe", "1a", 0.4404, 0, 0.2277], ["Fe", "1a", 0.9181, 0, 0.6194], ["Fe", "1b", 0.1782, 0.5, 0.7224], ["Fe", "1b", 0.6712, 0.5, 0.1239], ["As", "1a", 0.2765, 0, 0.5221], ["As", "1a", 0.8194, 0, 0.3081], ["As", "1b", 0.2917, 0.5, 0.0539], ["As", "1b", 0.7967, 0.5, 0.8112]], "relaxed_in": "r²SCAN", "starting_structure": "a calculated one from the Open Quantum Materials Database"}, "values": {"is_altermagnet": false, "largest_spin_moment_within_a_sphere_μB": 2.59}, "ground_state": {"method": "r²SCAN", "program": "dft", "energy_above_hull_meV_per_atom": 86, "magnetic_order": "antiferromagnetic"}, "notes_on_the_results": {"notes": ["It isn't an altermagnet, since a translation takes one spin's atoms to the other's, which makes the two spins' bands the same at every k-point. None of the orders that were searched is one."]}}